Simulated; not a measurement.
{"formula": "Bi2S3", "space_group": "Pnma", "property": "the elastic constants, and the bulk, shear and Young's moduli", "method": {"name": "small strains, starting from the crystal as relaxed in LAK", "program": "VASP 6.6.1", "run_in": "LAK", "as_run": ["VASP strained the relaxed crystal, in LAK."], "by_quantity": ["elastic constant C₁₁, elastic constant C₁₂, elastic constant C₁₃, elastic constant C₃₃, elastic constant C₄₄, elastic constant C₆₆: LAK; from a calculation that gave no moduli"], "in_general": "The cell is strained slightly along each independent direction, its atoms are relaxed, and the elastic constants are read from the stresses, in the ground state's own method and magnetic order. The moduli are Hill's means for a dense polycrystal at 0 K. They say how a perfect crystal gives at first, and nothing of when it yields or breaks. Our DFT code, VASP or ABINIT gives the forces and stresses, and our own scripts fit the constants to them. Outside our DFT code they also relax the atoms, and they correct VASP's stress for its cutoff."}, "notes": ["VASP strained the relaxed crystal, in LAK."], "caution": "Some of these results are doubtful; see the notes after them.", "structure": {"cell": {"a": 11.947, "b": 4.075, "c": 11.522}, "sites": [["Bi", "4c", 0.0259, 0.25, 0.1735], ["Bi", "4c", 0.3488, 0.25, 0.9655], ["S", "4c", 0.0475, 0.25, 0.6259], ["S", "4c", 0.2071, 0.25, 0.3119], ["S", "4c", 0.3796, 0.25, 0.5588]], "relaxed_in": "LAK", "starting_structure": "a measured one from the Crystallography Open Database"}, "values": {"bulk_modulus_in_GPa": null, "shear_modulus_in_GPa": null, "Young's_modulus_in_GPa": null}, "notes_on_the_results": {"notes": ["Elastic constants in GPa (atoms relaxed under strains of about 1%, x along a and y in the plane of a and b): C₁₁ = 26.1, C₁₂ = 14.2, C₁₃ = 13.6, C₂₂ = 86.4, C₂₃ = 20.9, C₃₃ = 43.2, C₄₄ = 26.3, C₅₅ = 15.2, C₆₆ = −1.8.", "The crystal is mechanically unstable, and has no moduli: the strain ε₆ lowers its energy. That strain's stiffness is so near zero that a small error could reverse this."], "on_the_method": {"caveats": ["The crystal is mechanically unstable, and has no moduli: the strain ε₆ lowers its energy. That strain's stiffness is so near zero that a small error could reverse this."]}}, "run_times": {"this_calculation": ["The learned potential PET-OMat, finite-difference Hessian to precondition DFT's relaxation, 7 runs (20 atoms): 10 to 14 s each on 4 vCPUs (AMD EPYC), summing to 78 s.", "VASP, LAK relaxation in a fixed cell for the elastic constants, 7 runs (20 atoms, 32 k-points): from 7.4 min (2 steps) to 20 min (5 steps) on 16 vCPUs, summing to 1.8 h.", "Together these used 28 vCPU-hours."]}}